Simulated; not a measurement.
{"property": "adsorption energy beyond DFT", "adsorbate": "O", "adsorbate_name": "oxygen atom", "adsorbate_formula": "O", "surface": "bare NiSi(010), in the setting Pnma, whose b is the shortest axis", "series": ["Adsorption of single atoms on bare NiSi(010), in the setting Pnma, whose b is the shortest axis, changing the element", "Adsorption of OHx on bare NiSi(010), in the setting Pnma, whose b is the shortest axis, changing the number of H", "Adsorption of O on bare silicides and aluminides, changing the compound"], "definition": "The energy of the slab with one adsorbate, less those of the relaxed clean slab and the free adsorbate, so that a negative one means binding. It has no zero-point, thermal or spin–orbit term.", "slab": "The slab was cut from the bulk crystal, with 5 atomic layers. The lowest 2 are held at the bulk's places. Its cell has 40 Ni and 40 Si, and one adsorbate on one side, which is 0.89 per nm².", "structures": "A value beyond DFT is from single points on r²SCAN+rVV10's lattice and structures, and not at its own minimum. The structure with the adsorbate is the lowest found in which it stays whole, from poses that learned potentials proposed. It is bonded to 2 Si of the surface. Within the slab 2 Ni–Si bonds opened.", "methods": {"RPA": "Exact exchange and the RPA's correlation on PBEsol's orbitals, with PAW, cutoffs of 570 eV for the orbitals and 200 eV for the response, and the DFT code's own corrections for that cutoff and for the mesh. It takes the whole slab, without spin, in a cell 20 Å high, with a shifted 2×2 mesh, and the free adsorbate in a box, spin-polarised, with 2 unpaired electrons. The slab has Fermi–Dirac smearing of 0.1 eV.", "the functionals": "Plane-wave PAW DFT, with a dipole correction and Gaussian smearing of 0.2 eV, extrapolated to none. r²SCAN+rVV10 relaxed the slabs at a cutoff of 570 eV with a shifted 2×2 mesh, and their energies are single points with a shifted 3×3 mesh. rev-vdW-DF2, vdW-DF2 and RPBE each relaxed the lowest structure and its references again, with no search of its own (so a looser form may be lower in it) and with the slab scaled to its own lattice, at 510 eV (570 for vdW-DF2). The free adsorbate is in a box, at Γ with 0.01 eV of smearing. The DFT code's cutoffs are the middle of a smooth edge, and its single points have its search for lower electronic states. The slab's runs have no spin, and that with the adsorbate was tested for a magnetic state."}, "known_errors": {"beyond DFT": "This sort of face and adsorbate is unchecked against measurements. In tests of convergence alone, a finer mesh or a higher response cutoff moved the RPA by 0.01 eV (1%) on average.", "the functionals": "This sort of face wasn't checked against measurements. On others r²SCAN+rVV10 mostly bound small adsorbates too strongly, with mean errors of 23% for atoms, radicals and CO on bare metals, 31% for other molecules there and 41% on bare conducting compounds. Against the RPA on its own structures, on Cu, Ru, Mo and TiN, r²SCAN+rVV10 bound molecules more strongly by 0.42 eV on average (44%, in 38 cases), and atoms and radicals by 0.45 eV (12%, in 17). rev-vdW-DF2 did so by 21% and 13%. In 70 random cases, two searches that were at least as thorough as this one differed by over 0.05 eV in five (by up to 1.2 eV, or about 50%), and in a sixth only one of them found a minimum with the molecule whole. So a lower structure is missed in a few per cent or more. In 25 cases, 1.3 to 2 times the area moved the energy by 0.02 eV on average (1%), and 0.19 at most. On ten metallic faces two more held layers moved CO's and O's energies by 0.06 eV on average (2%), and by 0.13 at most."}, "notes": ["This five-layer slab takes a (1×2) distortion of up to 0.5 Å, which is calculated and not a measured one, and an adsorbate can change it.", "The energies here count from a higher, metastable form."], "doubts": ["Some of these results are doubtful; see the notes after them."], "adsorption_energy_eV": {"RPA": -5.9, "r²SCAN+rVV10": -6.55, "rev-vdW-DF2": -6.74, "vdW-DF2": -6.37, "RPBE": -5.95}, "agreement": "All the methods agree on the sign.", "structure": {"about": "In Å, from the slab's nearest atom, with z along the outward normal.", "cell_ang": [[10.179, 0.0, 0.0], [0.0, 11.095, 0.0], [0.0, 0.0, 24.0]], "adsorbate": ["O 0.97 0.98 0.99"], "nearest_atoms_of_the_slab": ["Si 0.00 0.00 0.00", "Si 2.02 1.90 0.01", "Ni 0.75 1.33 -1.86", "Ni 0.56 3.64 -0.12", "Si 1.64 -0.85 -1.69", "Ni 0.66 -2.19 -0.20", "Ni 3.27 0.70 -1.58", "Ni 3.19 -1.49 -0.17", "Ni -1.73 0.70 -1.56", "Si -0.89 2.87 -1.67", "Ni -1.80 -1.45 -0.13", "Ni 3.09 4.02 -0.14", "Si 2.40 -3.61 -0.07", "Ni 5.81 -2.17 -0.15", "Si 4.82 5.51 -0.06"]}, "notes_on_the_results": {"doubts": ["In rev-vdW-DF2 an atom of the slab far from the adsorbate moved by 0.3 Å, so that value may depend on the size of the cell, and compare two forms of the slab.", "In vdW-DF2 an atom of the slab far from the adsorbate moved by 0.3 Å, so that value may depend on the size of the cell, and compare two forms of the slab."]}, "run_times": ["the RPA on PBEsol's orbitals, in the DFT code, 2 runs (80 to 81 atoms): 149 to 152 s each on one H200.", "the RPA on PBEsol's orbitals, in the DFT code (1 atoms): 11 s on one H100."]}